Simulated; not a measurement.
{"formula": "K2MnCl2F4", "space_group": "I4/mmm", "property": "band gap", "method": {"name": "HSE06, without phonons or spin–orbit coupling", "program": "dft", "known_error": "In our tests on 44 magnetic insulators of 3d metals, HSE06 missed the measured gap, mostly an edge of absorption, by 0.7 eV on average, and was usually too wide."}, "notes": ["Excitations within a partly filled d shell can absorb light far below this gap.", "Coordinates of k are in the reciprocal axes of the conventional cell.", "The remaining notes are on the crystal's structure and ground state.", "r²SCAN+U can choose the wrong magnetic order, or give one to a crystal that really has none."], "caution": "The crystal's structure or ground state is in some doubt; see the notes after the results.", "values": {"band_gap_eV": 3.17, "gap_type": "direct", "valence_top_at": "zone-boundary point k = (0, 0, 1)", "conduction_bottom_at": "zone-boundary point k = (0, 0, 1)", "least_direct_gap_eV": 3.17, "sizes_of_the_largest_moments_within_atomic_spheres_μB": {"Mn": 2.62}}, "structure": {"cell": {"a": 6.647, "c": 8.62}, "sites": [["K", "4d", 0, 0.5, 0.25], ["Mn", "2a", 0, 0, 0], ["Cl", "4e", 0, 0, 0.2677], ["F", "8i", 0.272, 0, 0]], "relaxed_in": "r²SCAN+U (U = 1.7 eV on Mn)", "starting_structure": "a calculated one, made by putting other elements into a structure from the Materials Project or the Crystallography Open Database and relaxing it with the learned potential PET-OMat"}, "ground_state": {"method": "r²SCAN+U", "program": "dft", "energy_above_hull_meV_per_atom": 9, "band_gap_eV": 2.2, "magnetic_order": "ferromagnetic", "kind_of_order_is_decided_in_this_method": false}, "notes_on_the_results": {"notes": ["Both edges belong to the majority spin.", "The remaining notes are on the crystal's structure and ground state.", "The magnetic order is undecided, since the lowest states are too close to rank with confidence.", "The gap depends on the order: in r²SCAN+U and on the same k-points, another state, with opposed spins and no net moment, has a gap that is 0.19 eV wider."]}, "run_times": {"this_property": ["HSE06 single point with band energies (9 atoms, 75 k-points, bands at 4 k-points, spin-polarised): 35 s on 16 vCPUs (Intel Xeon)."]}}